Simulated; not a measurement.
{"formula": "Mg2Ge", "space_group": "Fm-3m", "property": "the elastic constants, and the bulk, shear and Young's moduli", "method": {"name": "small strains, starting from the crystal as relaxed in AM05", "program": "VASP 6.6.1", "run_in": "AM05", "as_run": ["VASP strained the relaxed crystal, in AM05."], "in_general": "The cell is strained slightly along each independent direction, its atoms are relaxed, and the elastic constants are read from the stresses, in the ground state's own method and magnetic order. The moduli are Hill's means for a dense polycrystal at 0 K. They say how a perfect crystal gives at first, and nothing of when it yields or breaks. Our DFT code, VASP or ABINIT gives the forces and stresses, and our own scripts fit the constants to them. Outside our DFT code they also relax the atoms, and they correct VASP's stress for its cutoff."}, "notes": ["VASP strained the relaxed crystal, in AM05."], "values": {"bulk_modulus_in_GPa": 52, "shear_modulus_in_GPa": 44, "Young's_modulus_in_GPa": 103}, "structure": {"cell": {"a": 6.37}, "sites": [["Mg", "8c", 0.25, 0.25, 0.25], ["Ge", "4a", 0, 0, 0]], "relaxed_in": "AM05", "starting_structure": "a measured one from the Crystallography Open Database"}, "notes_on_the_results": {"notes": ["Elastic constants in GPa (atoms relaxed under strains of about 1%): C₁₁ = 112, C₁₂ = 22.0, C₄₄ = 43.6.", "A polycrystal, by Hill's mean: bulk modulus 52.0 GPa, shear modulus 44.2 GPa, Young's modulus 103 GPa, Poisson's ratio 0.17."]}, "run_times": {"this_calculation": ["The learned potential PET-OMat, finite-difference Hessian to precondition DFT's relaxation, 2 runs (3 atoms): 8 to 9 s each on 4 vCPUs (AMD EPYC).", "VASP, AM05 relaxation in a fixed cell for the elastic constants, 2 runs (3 atoms, 16×16×16 k-mesh, 2 steps): 96 to 97 s each on 16 vCPUs (Intel Xeon).", "Together these used 53 vCPU-minutes."]}}